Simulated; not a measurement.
{"formula": "Rb4PaNp3S8", "space_group": "R-3m", "property": "band gap", "method": {"name": "HSE06, without phonons or spin–orbit coupling", "program": "dft"}, "notes": ["HSE06 exaggerates a metal's splitting of the spins, and can make a half-metal of one that really has no such gap, or no moments.", "The calculation keeps the crystal's symmetry, so it could miss a gap that needs orbitals or charges to order, or atoms to pair.", "The remaining notes are on the crystal's structure and ground state.", "Few compounds of Pa have been made, so a missing competing phase is likelier than usual.", "A partly filled 5f shell has several states in r²SCAN, and a calculation can end in one that is up to 0.1 eV per atom above the lowest, with another gap and another ranking of the magnetic orders.", "The ground state's moments on protactinium and neptunium are the spins alone, without the orbital moments that spin–orbit coupling brings. The real moments on protactinium and neptunium, and their order, may be quite different, or they may vanish.", "r²SCAN+rVV10 can give a metal moments that are too large, or that the real one lacks, and can choose the wrong order."], "caution": "Some of these results are doubtful; see the notes after them.", "values": {"band_gap_eV": 0.0, "gap_of_one_spin_eV": 3.78}, "structure": {"cell": {"a": 8.234, "c": 22.964}, "sites": [["Rb", "3a", 0, 0, 0], ["Rb", "9e", 0.5, 0, 0], ["Pa", "3b", 0, 0, 0.5], ["Np", "9d", 0.5, 0, 0.5], ["S", "6c", 0, 0, 0.2331], ["S", "18h", 0.1634, 0.8366, 0.5661]], "relaxed_in": "r²SCAN+rVV10", "starting_structure": "a calculated one from the Alexandria database"}, "ground_state": {"method": "r²SCAN+rVV10", "program": "dft", "energy_above_hull_meV_per_atom": 13, "band_gap_eV": 0.0, "band_gap_with_spin_orbit_eV": 0.0, "magnetic_order": "ferromagnetic", "kind_of_order_is_decided_in_this_method": false}, "notes_on_the_results": {"notes": ["It is a half-metal in HSE06: the minority spin has a gap of 3.78 eV, with the Fermi level about 3.5 eV above the gap's lower edge.", "In r²SCAN+rVV10 it is a half-metal too.", "The remaining notes are on the crystal's structure and ground state.", "The magnetic order is undecided, since the lowest states are too close to rank with confidence.", "The ground state's Fermi level lies about 0.3 eV above a gap of about 0.5 eV, with 2 electrons between them for every 16 atoms. r²SCAN puts the filled 5f levels of protactinium and neptunium too high and the empty ones too low, which can close a gap, and then makes its magnetic order unreliable.", "Spin–orbit coupling takes the ground state's density of states at the Fermi level from 0.29 to 0.46 per eV per atom."], "on_the_method": {"known_error": "In our tests HSE06 and r²SCAN disagreed on which magnets are half-metals, as on Co₂MnSi and Co₂FeSi, and we have no test of one spin's gap against measurement."}}, "run_times": {"this_property": ["HSE06 single point with band energies (16 atoms, 50 k-points, bands at 4 k-points, spin-polarised): 15 min on 16 vCPUs (Intel Xeon).", "PBEsol+U single point, 7 runs (16 atoms, 9 k-points, spin-polarised): 30 s to 6.6 min each on 4 vCPUs (Intel Xeon), summing to 24 min.", "PBEsol+U search for the lowest filling of the orbitals (16 atoms, 9 k-points, spin-polarised, light settings): 1.9 min on 4 vCPUs (Intel Xeon).", "HSE06 single point with band energies, with its SCF unconverged, 6 runs (16 atoms, 50 k-points, bands at 4 k-points, spin-polarised): 96 s to 7.3 min each on 32 vCPUs, summing to 28 min.", "Together these used 20 vCPU-hours."]}}